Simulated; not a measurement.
{"formula": "InGaF4", "space_group": "C2/c", "property": "dielectric response", "method": {"name": "r²SCAN perturbation theory, at 0 K", "program": "dft", "known_error": "In our tests against measurements, in r²SCAN, electronic permittivities of main-group and closed-shell compounds were typically 4% too high (65 crystals)."}, "notes": ["The indices and the reflectance, at normal incidence, hold well below the gap and above the vibrations, and the polarisability is by Clausius and Mossotti's relation. A single permittivity is a mean over directions, and the single index and the reflectance follow from the mean electronic permittivity. The principal indices are listed lowest first, and the birefringence is their spread.", "Tensors have x along a and y in the plane of a and b, and a Born tensor is that of the atom at its site's listed position, with a row for each direction of the field. An element's sites are numbered in the structure's order.", "The listed frequencies are harmonic, at Γ and transverse, with each degenerate set given once. Stability away from Γ wasn't calculated.", "The remaining notes are on the crystal's structure and ground state.", "The gap of a halide in r²SCAN is typically 25 to 35% too narrow, by our tests."], "caution": "Some of these results are doubtful; see the notes after them.", "structure": {"cell": {"a": 13.333, "b": 5.036, "c": 5.349, "beta": 108.03}, "sites": [["In", "4e", 0, 0.2327, 0.25], ["Ga", "4c", 0.25, 0.25, 0], ["F", "8f", 0.1131, 0.3744, 0.9171], ["F", "8f", 0.2107, 0.0458, 0.6795]], "relaxed_in": "r²SCAN", "starting_structure": "a calculated one from the Open Quantum Materials Database"}, "values": {"static_permittivity": null, "electronic_permittivity": 3.43, "ionic_permittivity": null, "refractive_index": 1.85, "principal_refractive_indices": [1.729, 1.864, 1.957], "birefringence": 0.228, "reflectance_below_the_gap": 0.089, "electronic_polarisability_Å3_per_formula_unit": 9.12, "static_permittivity_tensor": null, "electronic_permittivity_tensor": [[3.09, 0, -0.27], [0, 3.47, 0], [-0.27, 0, 3.74]], "born_charges_e": [{"site": "In", "mean": 1.98, "tensor": [[1.91, 0, -0.09], [0, 2.33, 0], [-0.12, 0, 1.69]]}, {"site": "Ga", "mean": 3.4, "tensor": [[3.68, 0.09, 0.11], [-0.02, 3.24, 0.21], [0.01, 0.07, 3.28]]}, {"site": "F1", "mean": -1.42, "tensor": [[-1.65, 0.29, -0.02], [0.38, -1.51, 0.32], [0.03, 0.38, -1.1]]}, {"site": "F2", "mean": -1.27, "tensor": [[-1.14, 0.16, 0.01], [0.16, -1.28, -0.48], [0.03, -0.46, -1.38]]}], "infrared_active_frequencies_cm-1": [14, 63, 91, 154, 160, 181, 187, 198, 207, 224, 270, 272, 335, 352, 493, 504, 519, 525], "permittivity_that_each_adds": null, "other_optical_frequencies_cm-1": [36, 73, 80, 96, 138, 141, 183, 194, 275, 292, 306, 362, 388, 491, 596], "highest_polar_longitudinal_frequency_cm-1": 597}, "ground_state": {"method": "r²SCAN", "program": "dft", "energy_above_hull_meV_per_atom": 0, "magnetic_order": "none"}, "notes_on_the_results": {"notes": ["The static permittivity is too unsure to count as a result. A polar vibration, at 14 cm⁻¹, is too near zero to tell whether the crystal would distort, since for such a vibration a real frequency under 20 cm⁻¹ can't be told from an imaginary one. As calculated, the static permittivity would be 18.5 along b, and from 12.0 to 192 in the plane of a and c, with a mean of 74.1. The polar vibrations' mean frequency, weighted by what each adds and taken over inverse squares, is only roughly 15 cm⁻¹.", "The lowest optical vibration's kinetic energy is 56% In, 26% F and 19% Ga, and the highest one's 100% F.", "The structure's symmetry forbids piezoelectricity."]}, "run_times": {"this_property": ["r²SCAN DFPT Γ-point phonons, permittivity and Born charges with their ground state (12 atoms, 100 k-points, further k-points of its own for the field's response): 59 s on 16 vCPUs (Intel Xeon)."]}}